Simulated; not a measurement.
{"formula": "CuInHfSe3", "space_group": "P2_1/m", "property": "band gap under pressure", "method": {"name": "r²SCAN, from cells of slightly less and more volume with the shape and atoms relaxed, at 0 K", "program": "dft", "known_error": "In our tests of r²SCAN on nine mostly stiff crystals without moments, the gap's dE/d ln V was on average 1.0 eV from the measured one and its dE/dP 7 meV per GPa, though a soft crystal's error per GPa can be many times that."}, "notes": ["The slopes leave out spin–orbit coupling, which can change them.", "The remaining notes are on the crystal's structure and ground state.", "r²SCAN puts Cu's and Ag's filled d levels too high, so such a compound's gap is typically 0.6 to 1.1 eV too narrow, and can close."], "caution": "Some of these results are doubtful; see the notes after them.", "values": {"gap_slope_with_pressure_meV_per_GPa": -26.8, "gap_slope_with_log_volume_eV": 0.91, "least_direct_gap_slope_with_log_volume_eV": 0.66, "hydrostatic_bulk_modulus_GPa": 34.0}, "structure": {"cell": {"a": 8.098, "b": 3.833, "c": 10.171, "beta": 112.44}, "sites": [["Cu", "2e", 0.0773, 0.25, 0.1001], ["In", "2e", 0.275, 0.25, 0.8062], ["Hf", "2e", 0.6954, 0.25, 0.6666], ["Se", "2e", 0.0784, 0.25, 0.3389], ["Se", "2e", 0.5577, 0.25, 0.3738], ["Se", "2e", 0.7537, 0.25, 0.9375]], "relaxed_in": "r²SCAN", "starting_structure": "a calculated one from the Open Quantum Materials Database"}, "ground_state": {"method": "r²SCAN", "program": "dft", "energy_above_hull_meV_per_atom": 80, "band_gap_eV": 0.68, "band_gap_with_spin_orbit_eV": 0.64, "magnetic_order": "none"}, "notes_on_the_results": {"notes": ["With 2% less and more volume (steps of 0.02 in ln V), and the shape and atoms relaxed, the pressure changes by +0.73 and −0.63 GPa, which is a bulk modulus of 34.0 GPa. Each 1% of volume changes a by 0.59%, b by 0.19% and c by 0.36%, and the angles too.", "The r²SCAN gap changes by −17 meV when squeezed and by +20 meV when stretched, so dE/d ln V is 0.91 eV and dE/dP is −26.8 meV per GPa.", "The least direct gap changes by −12 meV when squeezed and by +15 meV when stretched, so its dE/d ln V is 0.66 eV and its dE/dP is −19.4 meV per GPa.", "A slope of under 1 eV in the volume is within the method's error, so even its sign is unsure."]}, "run_times": {"this_property": ["r²SCAN relaxation in a fixed cell, 9 runs (12 atoms, 140 k-points): from 12 s (1 step) to 61 s (7 steps) on 16 vCPUs (Intel Xeon), summing to 5.0 min.", "r²SCAN single point with band energies, 3 runs (12 atoms): from 9 s (84 k-points, bands at 52 k-points) to 13 s (72 k-points, bands at 51 k-points) on 16 vCPUs (Intel Xeon), summing to 35 s.", "Together these used 89 vCPU-minutes."]}}